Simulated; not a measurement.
{"formula": "Ra2CoF6", "space_group": "I4/mmm", "property": "relaxed structure and formation energy", "method": {"name": "r²SCAN+U (U = 2.3 eV on Co)", "program": "dft", "known_error": "On oxides and halides with a U in our tests, it missed measured formation enthalpies by 0.03 eV per atom and volumes by 1% on average."}, "notes": ["DFT took every step of the relaxation. No distortion of lower symmetry was looked for, except any that an order of spins or orbitals brings, so the crystal may be unstable against one.", "The values with spin–orbit coupling rest on a further run, with no atom moved and the spins started along c. All the others leave it out.", "The hull is built from a list of measured and predicted phases of these elements, in the same method. Most of those were relaxed by a learned potential and then loosely by DFT, which in a few left the potential's cell as it was.", "The energies of the metals with a U, and of O₂, F₂ and Cl₂, each have a shift that is fitted to measured formation enthalpies.", "In our tests on fluorides of Cr and Co, the method favoured the metal's higher valence by about 0.2 eV per metal atom, which bears on the energy above the hull.", "A label such as F1 counts that element's sites, in the structure's order.", "The formation energy is relative to bcc Ra, Co's fitted energy and F₂'s fitted energy.", "Our list of phases has no other structure of this formula, so none was compared.", "Nearly all the compounds of Ra from which the hull is built are copies of like elements' compounds, so a missing competing phase is likelier than usual.", "Radium has no stable isotope, so this crystal is radioactive.", "Its gap is called direct or indirect in the zone of the magnetic cell, which is twice as large as the crystal's primitive cell and folds its bands.", "In our tests on five chlorides and bromides, the gap in r²SCAN with a U was up to 1.5 eV too narrow. We have tested no fluoride, whose gap may be several eV too narrow.", "r²SCAN+U can choose the wrong magnetic order, or give one to a crystal that really has none."], "caution": "Some of these results are doubtful; see the notes after them.", "values": {"formation_energy_eV_per_atom": -3.536, "energy_above_hull_meV_per_atom": 0, "band_gap_eV": 3.84, "gap_is_direct": true, "least_direct_gap_eV": 3.84, "density_g_per_cm3": 7.2, "volume_Å3_per_atom": 16.03, "magnetic_order": "antiferromagnetic", "kind_of_order_is_decided_in_this_method": true, "net_moment_μB_per_formula_unit": 0.0, "formation_energy_with_spin_orbit_eV_per_atom": -3.534, "band_gap_with_spin_orbit_eV": 3.83, "dimensions_of_bonding": 3, "is_polar": false, "nearest_neighbours_Å": {"Co–F": 1.96, "Ra–F": 2.68}, "neighbours": {"Ra": "12 F (4 at 2.68, 4 at 3.00 and 4 at 3.22 Å) [RaF₁₂ cuboctahedron; 1 more F at 3.83 Å]", "Co": "6 F (2 at 1.96 and 4 at 2.09 Å) [CoF₆ octahedron]", "F1": "2 Co at 2.09 Å (180° apart) and 4 Ra at 3.22 Å", "F2": "4 Ra at 2.68 Å", "F3": "1 Co at 1.96 Å and 4 Ra at 3.00 Å"}, "shortest_distances_of_other_pairs_Å": {"Ra–Co": 3.84}, "lowest_mixture_of_other_formulas": [{"formula": "RaCoF4", "space_group": "Cmc2_1", "share_of_atoms": 0.667, "formation_energy_eV_per_atom": -3.249, "structure_is_by_analogy": true}, {"formula": "RaF2", "space_group": "Fm-3m", "share_of_atoms": 0.333, "formation_energy_eV_per_atom": -4.086}], "energy_above_that_mixture_meV_per_atom": -8}, "structure": {"cell": {"a": 4.186, "c": 16.465}, "sites": [["Ra", "4e", 0, 0, 0.3516], ["Co", "2a", 0, 0, 0], ["F", "4c", 0, 0.5, 0], ["F", "4d", 0, 0.5, 0.25], ["F", "4e", 0, 0, 0.119]], "relaxed_in": "r²SCAN+U (U = 2.3 eV on Co)", "before_relaxation": {"source": "a calculated one, made by putting other elements into a structure from the Materials Project or the Crystallography Open Database, with its cell estimated from like compounds, by learned potentials and a fit to DFT's volumes", "space_group": "I4/mmm", "cell": {"a": 4.221, "c": 15.916}, "sites": [["Ra", "4e", 0, 0, 0.3494], ["Co", "2a", 0, 0, 0], ["F", "4c", 0, 0.5, 0], ["F", "4d", 0, 0.5, 0.25], ["F", "4e", 0, 0, 0.1191]]}}, "notes_on_the_results": {"notes": ["Through its 12 F, Ra shares faces with 5 Ra and 4 Co, edges with 4 Ra, and corners with 8 Ra. Through its 6 F, Co shares faces with 8 Ra, and corners with 4 Co (Co–F–Co 180°).", "Occupations of the d shells' natural orbitals, out of 1 for each spin, with U = 2.3 eV on Co: Co, majority 1.00 × 4, 0.99 and minority 1.00 × 2, 0.11, 0.08, 0.04.", "The electrons with a U may settle in several states, and this is the lowest that a search found in this cell. The orbitals with a U have less symmetry than the starting structure, and the atoms were free to follow."]}, "run_times": {"relaxation_and_ground_state": ["r²SCAN+U single point, 16 runs: from 10 s (9 atoms, 72 k-points, light settings) to 58 s (18 atoms, 24 k-points, spin-polarised, light settings) on 4 vCPUs, summing to 8.6 min.", "r²SCAN+U single point (18 atoms, 36 k-points, spin-polarised, light settings): 14 s on 16 vCPUs (AMD EPYC).", "r²SCAN+U search for the lowest filling of the orbitals, 4 runs (spin-polarised, light settings): from 30 s (18 atoms, 12 k-points) to 4.2 min (9 atoms, 30 k-points) on 4 vCPUs, summing to 7.4 min.", "r²SCAN+U relaxation (9 atoms, 64 k-points, spin-polarised, 8 steps): 3.1 min on 4 vCPUs (AMD EPYC).", "r²SCAN+U relaxation, 5 runs (spin-polarised): from 43 s (9 atoms, 243 k-points, 2 steps) to 3.3 min (18 atoms, 150 k-points, 5 steps) on 16 vCPUs, summing to 8.3 min.", "r²SCAN+U single point with band energies, 3 runs (18 atoms, spin-polarised): from 21 s (24 k-points, bands at 13 k-points) to 78 s (150 k-points, bands at 101 k-points) on 16 vCPUs, summing to 2.3 min.", "r²SCAN+U+SOC single point with band energies (18 atoms, 24 k-points, bands at 13 k-points): 1.7 min on 16 vCPUs (AMD EPYC).", "Together these used 4.6 vCPU-hours."]}}